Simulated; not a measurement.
{"formula": "Ba5Tm8Zn4O21", "space_group": "I4/m", "property": "lattice thermal conductivity", "of": {"temperature_K": 300}, "method": {"name": "the phonons' Boltzmann equation with three-phonon, four-phonon and isotope scattering, and wave-like tunnelling between branches, on forces from r²SCAN", "program": "Our DFT code, phono3py 4.13 and FourPhonon 1.3, with our own scripts for the force constants", "known_error": "Our test against measurement left out runs that failed such a check."}, "notes": ["The 4f levels of Tm, which scatter phonons and hold heat in a real crystal, are left out.", "An element's sites are numbered in the order in which the structure lists them.", "Wavevectors q are in the reciprocal axes of the conventional cell.", "Our tests of these vibrations against measurement had no crystal with a partly filled 4f shell in the core.", "The remaining notes are on the crystal's structure and ground state.", "Tm is calculated as trivalent, with its 4f electrons held in the core, so their moment and levels are left out. Its PAW file is pslibrary's, regenerated with an added f projector that was set by agreement with VASP.", "Tm's empty 4f level may really lie below the conduction band, and narrow the gap.", "The gap in r²SCAN is usually too narrow, unless a real 4f level lies inside it."], "caution": "Some of these results are doubtful; see the notes after them.", "values": {"conductivity_W_per_m_K": null}, "structure": {"cell": {"a": 13.587, "c": 5.64}, "sites": [["Ba", "2a", 0, 0, 0], ["Ba", "8h", 0.1402, 0.4637, 0], ["Tm", "8h", 0.1683, 0.7524, 0], ["Tm", "8h", 0.3579, 0.5881, 0], ["Zn", "8h", 0.0404, 0.2492, 0], ["O", "2b", 0, 0, 0.5], ["O", "8h", 0.0395, 0.6301, 0], ["O", "16i", 0.0486, 0.8228, 0.2508], ["O", "16i", 0.1484, 0.2569, 0.2489]], "relaxed_in": "r²SCAN", "starting_structure": "a measured one from the Crystallography Open Database"}, "ground_state": {"method": "r²SCAN", "program": "our DFT code", "energy_above_hull_meV_per_atom": 0, "magnetic_order_without_4f_moments": "none"}, "notes_on_the_results": {"notes": ["The conductivity isn't settled, since the mesh of phonons is too coarse for it.", "The solution itself came to 3.91 W/(m K), as a mean over directions. That and the figures below may be far off, and count as no values. The force constants were fitted to the forces in 38 randomly displaced supercells, with Born charges found by perturbation theory in our DFT code with r²SCAN.", "By direction, the solution came to 3.54 W/(m K) in the plane of a and b, and 4.65 along c.", "The heat capacity is 2.55 MJ/(m³ K). In displacements as large as classical thermal motion's, the cubic forces are 15% of the harmonic ones. The strongest bonds set that figure, which says little of a loosely held atom. Over all the modes, most of which carry little heat, the phonons' widths are on average 2.8% of their frequencies. Four-phonon collisions make 5% of the scattering of those that carry the heat.", "Half of the heat is carried by phonons below 49 cm⁻¹, and nine tenths below 136, in a spectrum that reaches 620. Half is carried by free paths of over 54 nm, in modes that hold 0.44% of the heat capacity. Half is carried by phonons that are faster than 2.7 km/s, and half by those that live longer than 16 ps. These medians follow whichever modes still carry the heat, so more scattering can raise them.", "By frequency, in steps of 50 cm⁻¹ from zero, the shares of the heat are 49, 37, 5, 2, 2 and 1%, with 4% above 300. By branch, counted from the lowest at each wavevector, the first 6 carry 20, 28, 26, 5, 2 and 1%, and the other 108 together 19%.", "These are the 8 modes with the largest shares of the heat on this mesh of 126 wavevectors, each with its number of equivalent wavevectors, its frequency, speed and lifetime, and their joint share: branch 3 at q = (1/3, 0, 0), ×4, 44 cm⁻¹, 5.1 km/s, 33 ps, 11.8%; branch 2 at q = (1/3, 0, 1/7), ×8, 39 cm⁻¹, 3.1 km/s, 33 ps, 7.7%; branch 3 at q = (1/3, 0, 1/7), ×8, 59 cm⁻¹, 4.7 km/s, 12 ps, 6.2%; branch 3 at q = (0, 0, 1/7), ×2, 50 cm⁻¹, 5.7 km/s, 26 ps, 6.0%; branch 2 at q = (1/3, 1/3, 0), ×4, 35 cm⁻¹, 2.8 km/s, 42 ps, 3.9%; branch 1 at q = (1/3, 0, 0), ×4, 19 cm⁻¹, 2.4 km/s, 48 ps, 3.8%; branch 1 at q = (1/3, 1/3, 1/7), ×8, 40 cm⁻¹, 2.6 km/s, 24 ps, 3.5%; branch 2 at q = (1/3, 1/3, 1/7), ×8, 45 cm⁻¹, 2.9 km/s, 18 ps, 3.4%. The modes nearest Γ also stand for the longer waves that the mesh misses, so their shares, and those of the lowest frequencies, depend on the mesh.", "It would be 4% higher without four-phonon scattering, the same with one isotope of each element, and the same by relaxation times, which treat every collision as resisting the flow. Tunnelling between modes gives 15% of it, or 0.59 W/(m K), which is left out of the shares of the heat above. Our own correction for the longest sound waves, which phono3py's mesh samples poorly, gives 19% of the conductivity. In grains of 100 nm, whose walls scatter every phonon, it is 2.63 W/(m K), or 67% as much. That includes 0.59 W/(m K) of tunnelling, which was calculated again with the walls' scattering added to the modes' widths. Of the heat in those grains, tunnelling aside, half is carried below 59 cm⁻¹ and nine tenths below 209, and the lowest three branches carry 61%. With tunnelling, the conductivity within such a grain is 2.28 W/(m K) along a, 2.28 along b and 3.34 along c. Tunnelling isn't calculated again for the mean values without four-phonon scattering and with one isotope of each element, but is held at 0.59 W/(m K).", "By the fitted force constants, the lowest optical mode at Γ is 66 cm⁻¹, moving the atoms mostly along c, with 82% of its kinetic energy on Tm (57% on Tm1 and 25% on Tm2) and 11% on O; and the lowest mode of the waves that double the cell, at q = (1/2, 1/2, 0), is 35 cm⁻¹, moving the atoms mostly along c, with 58% of its kinetic energy on Tm (31% on Tm2 and 27% on Tm1), 19% on Ba (11% on Ba2) and 14% on O. Under 40 cm⁻¹ the fit can be off by tens of cm⁻¹, and can hide a weak instability. A mode can be low because its atoms are heavy, so these shares needn't show which atom is held most loosely.", "A separate calculation of its harmonic spectrum, by frozen waves, found no imaginary mode at its own wavevectors."]}, "run_times": {"this_property": ["Drawing of randomly displaced supercells: 3 s on 4 vCPUs (Intel Xeon).", "Our DFT code, r²SCAN single point, 40 runs: from 12 s (190 atoms, 1 k-point) to 90 s (190 atoms, 4 k-points) on 16 vCPUs, summing to 26 min.", "Our DFT code, r²SCAN single point, 2 runs (114 atoms, 1 k-point): 40 to 50 s each on 4 vCPUs (Intel Xeon).", "Our DFT code, r²SCAN DFPT permittivity and Born charges with their ground state (38 atoms, 24 k-points, 24-point k-mesh for the field's response in a reduced basis): 5.5 min on 16 vCPUs (AMD EPYC).", "phono3py and FourPhonon, phonon Boltzmann transport with three-phonon scattering and randomly sampled four-phonon processes, after a fit of force constants to given forces (38 atoms, 126 three-phonon q-points): 6.3 min on 16 vCPUs (AMD EPYC).", "Together these used 10 vCPU-hours."]}}